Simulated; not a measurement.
{"formula": "BaAg2SiSe2S2", "space_group": "C2", "property": "relaxed structure and formation energy", "method": {"name": "r²SCAN+rVV10", "program": "dft"}, "notes": ["A learned potential took the relaxation's first steps, and DFT finished it. No distortion of lower symmetry was looked for, except any that an order of spins or orbitals brings, so the crystal may be unstable against one.", "The hull is built from a list of measured and predicted phases of these elements, in the same method. Most of those were relaxed by a learned potential and then loosely by DFT, which in a few left the potential's cell as it was.", "In our tests the cohesive energies of 22 transition metals missed by 0.4 eV per atom on average, and a compound carries its elements' errors in proportion.", "The formation energy is relative to fcc Ag, bcc Ba, diamond Si, trigonal Se and orthorhombic S₈.", "Our list of phases has no other structure of this formula, so none was compared.", "r²SCAN+rVV10 puts Cu's and Ag's filled d levels too high, so such a compound's gap is typically 0.6 to 1.1 eV too narrow, and can close."], "structure": {"cell": {"a": 10.512, "b": 7.022, "c": 6.848, "beta": 129.98}, "sites": [["Ag", "4c", 0.1968, 0, 0.2116], ["Ba", "2a", 0, 0.4939, 0], ["Si", "2b", 0, 0.017, 0.5], ["Se", "4c", 0.1518, 0.817, 0.8416], ["S", "4c", 0.1547, 0.1906, 0.4742]], "relaxed_in": "r²SCAN+rVV10", "before_relaxation": {"source": "a calculated one from the Open Quantum Materials Database", "space_group": "C2", "cell": {"a": 10.697, "b": 7.221, "c": 6.848, "beta": 129.4}, "sites": [["Ag", "4c", 0.1893, 0, 0.2044], ["Ba", "2a", 0, 0.4942, 0], ["Si", "2b", 0, 0.0138, 0.5], ["Se", "4c", 0.1542, 0.8192, 0.8442], ["S", "4c", 0.1535, 0.184, 0.4736]]}}, "values": {"formation_energy_eV_per_atom": -0.992, "energy_above_hull_meV_per_atom": 12, "cohesive_energy_eV_per_atom": 4.11, "band_gap_eV": 0.99, "gap_is_direct": false, "least_direct_gap_eV": 1.28, "density_g_per_cm3": 5.17, "volume_Å3_per_atom": 24.21, "magnetic_order": "none", "dimensions_of_bonding": 3, "is_polar": true, "nearest_neighbours_Å": {"Si–S": 2.13, "Si–Se": 2.28, "Ag–S": 2.5, "Ba–S": 3.31}, "neighbours": {"Ag": "2 S at 2.50 and 2.73 Å, 2 Se at 2.60 and 2.89 Å and 1 Ag at 3.18 Å [AgS₂Se₂, with angles of 92 to 164°]", "Ba": "4 S (2 at 3.31 and 2 at 3.35 Å) and 4 Se (2 at 3.32 and 2 at 3.33 Å) [BaS₄Se₄ triangular dodecahedron]", "Si": "2 S at 2.13 Å and 2 Se at 2.28 Å [SiS₂Se₂ tetrahedron, angles 104 to 112°]", "Se": "1 Si at 2.28 Å, 2 Ag at 2.60 and 2.89 Å and 2 Ba at 3.32 and 3.33 Å", "S": "1 Si at 2.13 Å, 2 Ag at 2.50 and 2.73 Å and 2 Ba at 3.31 and 3.35 Å"}, "shortest_distances_of_other_pairs_Å": {"Ag–Si": 3.67, "Ag–Ba": 3.82}, "lowest_mixture_of_other_formulas": [{"formula": "Ag8SiSe6", "space_group": "Pmn2_1", "share_of_atoms": 0.469, "formation_energy_eV_per_atom": -0.23, "structure_is_from": "Alexandria"}, {"formula": "Ba2SiSe2S2", "space_group": "P2_1/m", "share_of_atoms": 0.219, "formation_energy_eV_per_atom": -1.835, "structure_is_from": "OQMD"}, {"formula": "BaSi2S5", "space_group": "Fd-3m", "share_of_atoms": 0.167, "formation_energy_eV_per_atom": -1.289, "structure_is_by_analogy": true}, {"formula": "Ba2SiS4", "space_group": "P2_1/m", "share_of_atoms": 0.146, "formation_energy_eV_per_atom": -1.919, "structure_is_by_analogy": true}], "energy_above_that_mixture_meV_per_atom": 12}, "notes_on_the_results": {"notes": ["Through its 2 Se and 2 S, Ag shares edges with 4 Ba, and corners with 4 Ag (Ag–S/Se–Ag 136 to 137°) and 4 Si. Through its 4 Se and 4 S, Ba shares edges with 8 Ag and 2 Si, and corners with 8 Ba and 4 Si. Through its 2 Se and 2 S, Si shares edges with 2 Ba, and corners with 8 Ag and 4 Ba.", "No moments survive from a start with parallel spins.", "The band gap is indirect, from the zone-boundary point k = (1, 0, 0) to Γ. The least direct gap lies at the zone-boundary point k = (1, 0, 0). Here k is in the reciprocal axes of the conventional cell."], "on_the_method": {"known_error": "On compounds with a large volume per atom in our tests, it missed measured formation enthalpies by 0.06 eV per atom and volumes by 1.7% on average. Its competing phases and elements may have used any of our builds. Put on one zero, their energies agreed within 0.13 meV per atom in nine of ten, but about one magnetic run in fifty ended in another state."}}, "run_times": {"relaxation_and_ground_state": ["The learned potential PET-MAD, first guess at the structure, which DFT may not use (8 atoms): 13 s on 4 vCPUs (AMD EPYC).", "r²SCAN+rVV10 single point, 2 runs (8 atoms): 17 s (192 k-points) and 18 s (60 k-points, spin-polarised) on 4 vCPUs (AMD EPYC).", "r²SCAN+rVV10 relaxation (8 atoms, 60 k-points, 8 steps): 12 s on 16 vCPUs (AMD EPYC).", "r²SCAN+rVV10 single point with band energies (8 atoms, 5×5×5 k-mesh, bands at 187 k-points): 17 s on 16 vCPUs (AMD EPYC).", "r²SCAN+rVV10 single point with band energies (8 atoms, 5×5×5 k-mesh, bands at 10 k-points): 13 s on 4 vCPUs (AMD EPYC).", "Together these used 12 vCPU-minutes."]}}